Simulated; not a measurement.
{"formula": "FeCo3Ga2", "space_group": "P4/mmm", "property": "Raman spectrum", "method": {"name": "harmonic modes at Γ, from force constants by displacements in r²SCAN", "program": "The DFT code, with our own scripts for the modes and their symmetries", "known_error": "In our tests on 8 metals, half of 23 measured Raman lines were met within 2.1%, but three were 13 to 15% off."}, "notes": ["The lines' areas aren't calculated.", "Scattering by magnons is left out.", "The k-points can move a metal's low modes far: in our tests a denser mesh raised one by half in one metal, and made a large imaginary one real in another.", "The remaining notes are on the crystal's structure and ground state.", "r²SCAN puts the magnetic metals Cr, Fe and Co too low in energy beside many of their compounds, so one that has been made can seem unstable, most of all where that element is among its competing phases.", "r²SCAN can give a metal moments that are too large, or that the real one lacks, and can choose the wrong order."], "caution": "Some of these results are doubtful; see the notes after them.", "structure": {"cell": {"a": 2.873, "c": 8.456}, "sites": [["Fe", "1a", 0, 0, 0], ["Co", "1d", 0.5, 0.5, 0.5], ["Co", "2h", 0.5, 0.5, 0.1613], ["Ga", "2g", 0, 0, 0.3319]], "relaxed_in": "r²SCAN", "starting_structure": "a calculated one from the Alexandria database"}, "values": {"lines_allowed_by_symmetry": 4, "strongest_line_cm-1": null, "strongest_line_percent_of_area": null, "strongest_line_efficiency_1e-9_per_cm_per_sr": null, "total_efficiency_1e-9_per_cm_per_sr": null, "lines": [{"frequency_cm-1": 138, "symmetry": "Eg", "kinetic_energy_and_motion": "Ga 68%, Co 32%"}, {"frequency_cm-1": 203, "symmetry": "A1g", "kinetic_energy_and_motion": "Ga 71%, Co 29%"}, {"frequency_cm-1": 223, "symmetry": "Eg", "kinetic_energy_and_motion": "Co 68%, Ga 32%"}, {"frequency_cm-1": 275, "symmetry": "A1g", "kinetic_energy_and_motion": "Co 71%, Ga 29%"}], "optical_modes_by_where_symmetry_allows_them": {"Raman": "2A1g + 2Eg", "infrared": "3A2u + 3Eu"}}, "ground_state": {"method": "r²SCAN", "program": "dft", "energy_above_hull_meV_per_atom": 25, "magnetic_order": "ferrimagnetic"}, "notes_on_the_results": {"notes": ["In r²SCAN the crystal has no gap, so any laser would be in resonance.", "A separate calculation of its harmonic spectrum, by frozen waves, found no imaginary mode at its own wavevectors.", "The remaining notes are on the crystal's structure and ground state.", "Another structure of this formula, one built by analogy with a form of TiCo₃Ga₂, in space group P-3m1, lies 18 meV per atom below the crystal."]}, "run_times": {"this_property": ["r²SCAN finite-difference Γ-point phonons with their ground state (6 atoms, 1,152 k-points, spin-polarised): 3.6 min on 16 vCPUs (Intel Xeon)."]}}